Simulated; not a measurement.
{"formula": "Ti4NbS8", "space_group": "R-3m", "property": "orbital make-up of the electronic states", "method": {"name": "r²SCAN, with Löwdin's projections of the states", "program": "our DFT code", "known_error": "In our tests on 61 crystals, our DFT code and VASP agreed within 0.05 eV on a centre and 1 point on a share nine times in ten, but another choice of orbitals often changes a share by 10 to 60% of itself, and typically moves a centre by 0.1 eV, or by 0.3 for an early metal's d and 0.7 for a metal's p."}, "notes": ["Our DFT code projects the states on free atoms' orbitals, made orthogonal by Löwdin's method, and our own script averages over energy, so counts and shares are approximate.", "A shell's centre is the mean energy of the middle 80% of its filled states, over all its element's atoms, and its marks are the means around their 10% and 90% points. Its count includes its share of the bonds, so a formally empty shell has one too.", "Energies are from the Fermi level, and states are counted down to −17 eV. A shell may have gaps between its marks, so its centre is a mean and needn't be a level. Weight in a distant band can pull a mark far out, and the centre too.", "Densities of states are of both spins, and are converged to about 5%, except beside narrow peaks and in dips. Those at the Fermi level are averaged over about 0.1 eV, so beside a steep edge they take in its tail.", "The rest of the states lies in shells that aren't named, such as most elements' outer s, or in no orbital, as between the atoms. Most metals' empty p shells aren't projected on, so their neighbours' counts and shares take in part of that weight."], "caution": "The crystal's structure or ground state is in some doubt; see the notes after the results.", "values": {"filled_shells": {"Ti 3d": {"electrons_per_atom": 2.8, "centre_eV": -3.44, "lower_mark_eV": null, "upper_mark_eV": -0.3}, "Nb 4d": {"electrons_per_atom": 4.1, "centre_eV": null, "lower_mark_eV": null, "upper_mark_eV": -0.4}, "S 3p": {"electrons_per_atom": 4.6, "centre_eV": -4.26, "lower_mark_eV": -6.1, "upper_mark_eV": -2.4}}, "states_at_the_fermi_level_per_eV_per_atom": 0.49, "mean_states_per_eV_per_atom_in_ranges_from_the_fermi_level": {"−1.5 to 0 eV": 0.26, "−0.3 to 0 eV": 0.42, "0 to 0.3 eV": 0.6, "0 to 1.5 eV": 1.21}, "shares_at_the_fermi_level_percent": {"Ti 3d": 72, "S 3p": 13, "Nb 4d": 11, "the rest": 4}, "states_at_the_fermi_level_per_eV_per_atom_of_its_element": {"Ti 3d": 1.15, "Nb 4d": 0.71, "S 3p": 0.1}}, "structure": {"cell": {"a": 6.903, "c": 17.106}, "sites": [["Ti", "3a", 0, 0, 0], ["Ti", "9e", 0.5, 0, 0], ["Nb", "3b", 0, 0, 0.5], ["S", "6c", 0, 0, 0.2535], ["S", "18h", 0.1638, 0.8362, 0.0841]], "relaxed_in": "r²SCAN", "starting_structure": "a calculated one from the Alexandria database"}, "ground_state": {"method": "r²SCAN", "program": "our DFT code", "energy_above_hull_meV_per_atom": 63, "magnetic_order": "ferromagnetic", "kind_of_order_is_decided_in_this_method": false}, "notes_on_the_results": {"notes": ["Part of Nb 4d lies far down, among the s bands, which pull its lower mark down to −9.8 eV, and can pull its centre too, which comes out at −3.95 eV, so neither is given as a value.", "Part of Ti 3d lies far down, among the s bands, which pull its lower mark down to −8.3 eV, so that isn't given as a value.", "Within 1.5 eV of the Fermi level the density of states, per eV and atom and averaged over about 0.1 eV, is highest (1.96) at +1.40 eV. Within 1.5 eV of the Fermi level it is lowest (0.090) at −1.45 eV.", "The remaining notes are on the crystal's structure and ground state.", "The magnetic order is undecided, since the lowest states are too close to rank with confidence. DFT often gives a metal weak moments that the real one lacks, so this one's may not be real."]}, "run_times": {"this_property": ["Our DFT code, r²SCAN single point with density of states (13 atoms, 7×7×7 k-mesh, 12×12×12 k-mesh for the density of states, spin-polarised): 72 s on 16 vCPUs (AMD EPYC)."]}}